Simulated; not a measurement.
{"formula": "Ba2IrGa2", "space_group": "R-3m", "property": "orbital make-up of the electronic states", "method": {"name": "r²SCAN+rVV10, with Löwdin's projections of the states", "program": "our DFT code", "known_error": "In our tests on 61 crystals, our DFT code and VASP agreed within 0.05 eV on a centre and 1 point on a share nine times in ten, but another choice of orbitals often changes a share by 10 to 60% of itself, and typically moves a centre by 0.1 eV, or by 0.3 for an early metal's d and 0.7 for a metal's p."}, "notes": ["Our DFT code projects the states on free atoms' orbitals, made orthogonal by Löwdin's method, and our own script averages over energy, so counts and shares are approximate.", "A shell's centre is the mean energy of the middle 80% of its filled states, over all its element's atoms, and its marks are the means around their 10% and 90% points. Its count includes its share of the bonds, so a formally empty shell has one too.", "Energies are from the Fermi level, and states are counted down to −12 eV, or −17 for Ba 5p, Ga 4s and Ga 4p. A shell may have gaps between its marks, so its centre is a mean and needn't be a level. Weight in a distant band can pull a mark far out, and the centre too.", "Densities of states are of both spins, and are converged to about 5%, except beside narrow peaks and in dips. Those at the Fermi level are averaged over about 0.1 eV, so beside a steep edge they take in its tail.", "The rest of the states lies in shells that aren't named, such as most elements' outer s, or in no orbital, as between the atoms. Most metals' empty p shells aren't projected on, so their neighbours' counts and shares take in part of that weight.", "The empty d shell of Ba is projected on for the shares, and not for the counts.", "The d shell of Ba is wide enough to take in part of the neighbours' states, so its weight at the Fermi level can be too high.", "These states are calculated without spin–orbit coupling, which would split Ba 5p and Ir 5d.", "The remaining notes are on the crystal's structure and ground state.", "r²SCAN+rVV10 can give a metal moments that are too large, or that the real one lacks, and can choose the wrong order."], "caution": "The crystal's structure or ground state is in some doubt; see the notes after the results.", "structure": {"cell": {"a": 4.291, "c": 29.159}, "sites": [["Ba", "6c", 0, 0, 0.4309], ["Ir", "3a", 0, 0, 0], ["Ga", "6c", 0, 0, 0.3121]], "relaxed_in": "r²SCAN+rVV10", "starting_structure": "a calculated one from the Alexandria database"}, "values": {"filled_shells": {"Ba 5p": {"electrons_per_atom": 6.0, "centre_eV": -14.13, "lower_mark_eV": -14.4, "upper_mark_eV": -13.9}, "Ir 5d": {"electrons_per_atom": 8.2, "centre_eV": -2.47, "lower_mark_eV": -4.6, "upper_mark_eV": -1.2}, "Ga 4s": {"electrons_per_atom": 1.3, "centre_eV": -6.42, "lower_mark_eV": -9.3, "upper_mark_eV": -1.8}, "Ga 4p": {"electrons_per_atom": 2.4, "centre_eV": -3.05, "lower_mark_eV": -8.7, "upper_mark_eV": -0.4}}, "states_at_the_fermi_level_per_eV_per_atom": 0.71, "mean_states_per_eV_per_atom_in_ranges_from_the_fermi_level": {"−1.5 to 0 eV": 0.66, "−0.3 to 0 eV": 0.77, "0 to 0.3 eV": 0.71, "0 to 1.5 eV": 0.67}, "shares_at_the_fermi_level_percent": {"Ba 5d": 51, "Ga 4p": 21, "Ir 5d": 15, "Ga 4s": 2, "the rest": 11}, "states_at_the_fermi_level_per_eV_per_atom_of_its_element": {"Ba 5d": 0.91, "Ir 5d": 0.54, "Ga 4s": 0.035, "Ga 4p": 0.38}}, "ground_state": {"method": "r²SCAN+rVV10", "program": "our DFT code", "energy_above_hull_meV_per_atom": 66, "magnetic_order": "antiferromagnetic"}, "notes_on_the_results": {"notes": ["Within 1.5 eV of the Fermi level the density of states, per eV and atom and averaged over about 0.1 eV, is highest (1.00) at −0.50 eV. It stays above half of that from −0.68 to +1.23 eV. Within 1.5 eV of the Fermi level it is lowest (0.24) at the lower end of that range.", "The remaining notes are on the crystal's structure and ground state.", "The crystal's strongest bonds, judged by their lengths, formed layers before its relaxation, and now form a three-dimensional network."]}, "run_times": {"this_property": ["Our DFT code, r²SCAN+rVV10 single point with density of states, 2 runs (10 atoms, 361 k-points, 30×30×30 k-mesh for the density of states, spin-polarised): 8.2 to 9.8 min each on 16 vCPUs (Intel Xeon).", "Of these, the runs added for the analysis of the shells (methods run: r²SCAN+rVV10) used 2.6 vCPU-hours.", "Of these, the runs added for the analysis of the Fermi level (methods run: r²SCAN+rVV10) used 2.2 vCPU-hours.", "A calculation may also rest on runs that weren't added for it."]}}